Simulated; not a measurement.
{"formula": "PdCu2AgAu", "space_group": "C2/m", "property": "Mössbauer parameters", "of": {"nucleus": "197Au"}, "method": {"name": "r²SCAN", "program": "dft", "known_error": "Those of linear gold(I) were 11 to 38% too small, and those of square-planar gold(III) up to 1.9 mm/s off, most of all where the measured one is near zero."}, "notes": ["Spin–orbit coupling is left out, which can move the gradients at and beside Au. In our tests it moved some heavy elements' by next to nothing, and Bi's in Bi₂Se₃ by over half."], "values": {"sites": {"Au": {"isomer_shift_mm_per_s": null, "quadrupole_splitting_mm_per_s": 0.58, "Vzz_1e21_V_per_m2": 5.15, "asymmetry": 0.58, "Vzz_axis": "at 49° to its shortest bond (to Cu)"}}}, "structure": {"cell": {"a": 8.845, "b": 3.953, "c": 8.361, "beta": 93.72}, "sites": [["Pd", "4i", 0.0626, 0, 0.3575], ["Cu", "4i", 0.1499, 0, 0.0516], ["Cu", "4i", 0.3564, 0, 0.4524], ["Ag", "4i", 0.4478, 0, 0.1482], ["Au", "4i", 0.2453, 0, 0.7474]], "relaxed_in": "r²SCAN", "starting_structure": "a calculated one from the Alexandria database"}, "ground_state": {"method": "r²SCAN", "program": "dft", "energy_above_hull_meV_per_atom": 74, "magnetic_order": "none"}, "notes_on_the_results": {"notes": ["The parameters are for atoms at rest. Velocities are for the γ ray of 77.3 keV. The splitting has the sign of eQVzz, for the ground level's tabulated quadrupole moment Q of +547 mb (Stone, IAEA, INDC(NDS)-0833, 2021).", "At Au the isomer shift comes out as +1.77 mm/s.", "By Löwdin's projections in the DFT code, Au's d orbitals hold 9.76 electrons, and dxy + dx²−y² − (dxz + dyz)/2 − dz² is 0.00, with z along the axis of Vzz. These counts move charge from anions to cations, so they compare only between sites with like neighbours, and to about 0.03 electron. A positive imbalance makes Vzz more positive, but uneven p orbitals, which aren't counted, often outweigh it.", "The isomer shift is against a source in Pt, from the density at the nucleus by a straight line that is fitted to the measured shifts of 12 sites. It misses those by nearly a fifth of their range, so the shift isn't given as a value."]}, "run_times": {"this_property": ["r²SCAN single point with electric field gradients (10 atoms, 2,904 k-points): 1.9 min on 16 vCPUs (Intel Xeon).", "r²SCAN single point with electric field gradients on a coarser k-mesh as a check (10 atoms, 1,440 k-points): 54 s on 16 vCPUs (Intel Xeon).", "r²SCAN single point (10 atoms, 648 k-points): 36 s on 16 vCPUs (Intel Xeon).", "Together these used 54 vCPU-minutes."]}}